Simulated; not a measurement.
{"formula": "VWO4", "space_group": "Pna2_1", "property": "electric field gradients and quadrupole couplings", "method": {"name": "r²SCAN+U (U = 1 eV on V and 3 eV on W)", "program": "dft", "known_error": "In our tests on 74 crystals, none a known magnet or with a U, 83 quadrupole couplings lay typically 10% from the measured ones, but small ones can be far off, and in four salts with nearly degenerate d orbitals Fe's Mössbauer splittings were mostly 1.6 to 3 times too large."}, "notes": ["The gradients are for atoms at rest. Vzz is the tensor's principal value of largest size. A coupling is the size of eQVzz/h, for the isotope's tabulated quadrupole moment Q (Stone, IAEA, INDC(NDS)-0833, 2021). A site's number counts its element's sites in the structure's order.", "Spin–orbit coupling is left out, which can move the gradients at and beside W. In our tests it moved some heavy elements' by next to nothing, and Bi's in Bi₂Se₃ by over half.", "We haven't compared a gradient at W with measurement, so the known error doesn't cover it.", "The gradients are those of the magnetic state, whose order, uneven filling of the orbitals or slight distortion can give a site a gradient or an asymmetry that the structure's symmetry forbids. Where it makes a site's atoms differ, the largest is given. An NQR line leaves out the hyperfine field of that order, which would split it.", "The remaining notes are on the crystal's structure and ground state.", "The gap in r²SCAN+U may be too narrow, but a U on Mo or W can also open a gap in a crystal that is really a metal.", "The magnetic orders were compared without spin–orbit coupling, which is strong on W, and can change which is lowest.", "r²SCAN+U can choose the wrong magnetic order, or give one to a crystal that really has none."], "caution": "Some of these results are doubtful; see the notes after them.", "values": {"sites": {"V": {"Vzz_1e21_V_per_m2": -6.04, "asymmetry": 0.48, "Vzz_axis": "at 80° to its shortest bond (to O)", "isotope": "51V", "quadrupole_coupling_size_MHz": 7.59, "highest_NQR_line_MHz": 1.59}, "W": {"Vzz_1e21_V_per_m2": -10.6, "asymmetry": 0.87}, "O1": {"Vzz_1e21_V_per_m2": 4.84, "asymmetry": 0.96, "isotope": "17O", "quadrupole_coupling_size_MHz": 2.99, "highest_NQR_line_MHz": 0.797}, "O2": {"Vzz_1e21_V_per_m2": 3.53, "asymmetry": 0.81, "isotope": "17O", "quadrupole_coupling_size_MHz": 2.18, "highest_NQR_line_MHz": 0.596}, "O3": {"Vzz_1e21_V_per_m2": 4.36, "asymmetry": 0.87, "isotope": "17O", "quadrupole_coupling_size_MHz": 2.7, "highest_NQR_line_MHz": 0.728}, "O4": {"Vzz_1e21_V_per_m2": -2.98, "asymmetry": 0.65, "isotope": "17O", "quadrupole_coupling_size_MHz": 1.85, "highest_NQR_line_MHz": 0.517}}}, "structure": {"cell": {"a": 4.9, "b": 11.558, "c": 4.509}, "sites": [["V", "4a", 0.2492, 0.1865, 0], ["W", "4a", 0.2469, 0.9278, 0.0039], ["O", "4a", 0.072, 0.0585, 0.7689], ["O", "4a", 0.077, 0.3131, 0.759], ["O", "4a", 0.0796, 0.5571, 0.7312], ["O", "4a", 0.0883, 0.8173, 0.7508]], "relaxed_in": "r²SCAN+U (U = 1 eV on V and 3 eV on W)", "starting_structure": "a calculated one from the Materials Project"}, "ground_state": {"method": "r²SCAN+U", "program": "dft", "energy_above_hull_meV_per_atom": 48, "magnetic_order": "ferromagnetic"}, "notes_on_the_results": {"notes": ["By Löwdin's projections, V's d orbitals hold 3.30 electrons, and dxy + dx²−y² − (dxz + dyz)/2 − dz² is −0.44, with z along the axis of Vzz. These counts move charge from anions to cations, so they compare only between sites with like neighbours, and to about 0.03 electron. A positive imbalance makes Vzz more positive, but uneven p orbitals, which aren't counted, often outweigh it.", "Where the asymmetry is near 1, Vzz's sign and axis say little.", "The remaining notes are on the crystal's structure and ground state.", "The crystal's structure is within 0.1 Å of space group Pbcn.", "The crystal's relaxation began in space group P1 with 24 atoms in the primitive cell, and ended within 0.03 Å of the higher symmetry of space group Pna2_1.", "The crystal lies 48 meV per atom above another structure of this formula, one built by analogy with a form of CrWO₄, in space group Cmmm.", "The electrons with a U may settle in several states, and this is the lowest that a search found in this cell."]}, "run_times": {"this_property": ["r²SCAN+U single point with electric field gradients (24 atoms, 144 k-points, spin-polarised): 66 s on 16 vCPUs (AMD EPYC).", "r²SCAN+U single point (24 atoms, 144 k-points, spin-polarised): 71 s on 16 vCPUs (AMD EPYC).", "Together these used 37 vCPU-minutes."]}}